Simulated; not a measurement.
{"formula": "BiInSe3", "space_group": "Cmc2_1", "property": "refractive index and optical absorption", "method": {"name": "r²SCAN with spin–orbit coupling, by independent particles, with the shift that would give HSE06's gap without the coupling, and without excitons, local fields or phonons", "program": "dft", "known_error": "In our tests it missed 15 measured gaps of compounds of Tl, Pb or Bi by 0.4 eV on average, mostly too low, and eight refractive indices were 4% too high."}, "notes": ["Each transition is smeared by 0.1 eV, which limits how well an onset is placed.", "Local fields would lower the index and the absorption most for light polarised perpendicular to its layers. In our tests on four layered semiconductors, that index less the one within the layers was 0.2 to 0.6 too high, so a large birefringence may be half the real one, and a small one many times too small or of the wrong sign.", "The remaining notes are on the crystal's structure and ground state.", "Without spin–orbit coupling, the gap in r²SCAN+rVV10 of a compound of Pb, Bi or Po can be far wider than the real one, as it is in PbTe and Bi₂Te₃.", "With spin–orbit coupling a gap in r²SCAN+rVV10 is usually too narrow, so it needn't be nearer the real one than the gap without."], "caution": "The crystal's structure or ground state is in some doubt; see the notes after the results.", "values": {"refractive_index_at_long_wavelengths": 3.43, "electronic_permittivity": 11.7, "refractive_index_at_589_nm": 4.38, "refractive_index_at_589_nm_by_polarisation": {"along a": 4.67, "along b": 4.36, "along c": 4.12}, "birefringence_at_long_wavelengths": 0.134, "birefringence_at_589_nm": 0.549, "abbe_number": null, "onset_of_direct_absorption_at_1_per_μm_eV": 1.65, "onset_above_band_gap_eV": 0.47, "onset_of_direct_absorption_at_10_per_μm_eV": 1.9, "direct_absorption_at_589_nm_per_μm": 20, "efficiency_of_an_ideal_solar_cell_0.5_μm_thick_by_direct_absorption_percent": 19.5}, "structure": {"cell": {"a": 3.973, "b": 20.005, "c": 7.055}, "sites": [["Bi", "4a", 0, 0.1527, 0], ["In", "4a", 0, 0.3497, 0.0138], ["Se", "4a", 0, 0.0824, 0.3436], ["Se", "4a", 0, 0.2397, 0.6437], ["Se", "4a", 0, 0.4256, 0.3335]], "relaxed_in": "r²SCAN+rVV10", "starting_structure": "a calculated one from the Alexandria database"}, "ground_state": {"method": "r²SCAN+rVV10", "program": "dft", "energy_above_hull_meV_per_atom": 24, "magnetic_order": "none"}, "notes_on_the_results": {"notes": ["Every transition is moved up by 0.30 eV, which without the coupling would make the least direct gap 1.89 eV, as in HSE06. The coupling narrows r²SCAN's least direct gap by 0.30 eV, to 1.29 eV, which the shift makes 1.59 eV. It narrows r²SCAN's band gap by 0.30 eV, and the same change turns the 1.49 eV in HSE06 into 1.18 eV.", "Some polarisation reaches 1 per μm at 1.59 eV, and at 1.70 eV all of them do, a spread of 0.11 eV. By axis, it is first reached at 1.70 eV along a, 1.59 eV along b and 1.70 eV along c.", "Up to 9 eV, the mean ε₂, smoothed, has a peak of 15 at 3.9 eV.", "Light of 589 nm lies above the direct gap, so the index there is the real part of a complex one, which we haven't tested and which can change fast with the wavelength. The mean index doesn't rise from 656 nm to 486, where it is 4.50 and 4.13, so it has no Abbe number.", "Sunlight (AM1.5G) offers 40.8 mA/cm² above the band gap of 1.18 eV, of which a film 500 nm thick on a mirror, with no reflection at its front, absorbs 24.2 by direct transitions. With only the radiative loss of a perfect absorber with that gap, a film's efficiency would be 19.5%. With so indirect a gap a real film also absorbs with a phonon's help, as silicon does, and could be far more efficient.", "Without the coupling, by the same functional and shift, absorption would reach 1 per μm at 1.90 eV, which is 0.41 eV above its band gap of 1.49 eV; the spread between polarisations would be 0.24 eV; at 589 nm the absorption would be 4.7 per μm and the index 4.18; a film's efficiency would be 17.9%.", "The remaining notes are on the crystal's structure and ground state.", "Another structure of this formula, one built by analogy in space group P2_1/m, lies 22 meV per atom below the crystal."]}, "run_times": {"this_property": ["r²SCAN single point, 2 runs (10 atoms): 12 s (36 k-points) and 31 s (144 k-points) on 4 vCPUs (AMD EPYC).", "r²SCAN single point with band energies, 2 runs (10 atoms, 36 k-points): 19 s (bands at 15 k-points) and 38 s (bands at 66 k-points) on 4 vCPUs (AMD EPYC).", "HSE06 single point with band energies (10 atoms, 80 k-points, bands at 5 k-points): 68 s on 16 vCPUs (AMD EPYC).", "r²SCAN+SOC single point with band energies (10 atoms, 36 k-points, with a search for the band edges over many further k-points): 21 s on 16 vCPUs (AMD EPYC).", "r²SCAN+SOC single point with independent-particle optics (10 atoms, 135 k-points, 3,645-point k-mesh for the optics, 102 empty bands): 42 min on 32 vCPUs (AMD EPYC).", "r²SCAN single point with independent-particle optics (10 atoms, 135 k-points, 3,645-point k-mesh for the optics, 51 empty bands): 6.7 min on 16 vCPUs (AMD EPYC).", "r²SCAN single point with independent-particle optics (10 atoms, 60 k-points, 51 empty bands): 7.1 min on 4 vCPUs (AMD EPYC).", "Together these used 25 vCPU-hours."]}}